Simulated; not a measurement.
{"formula": "Gd2W2O9", "space_group": "P2_1/c", "property": "lattice thermal conductivity", "of": {"temperature_K": 600}, "method": {"name": "the phonons' Boltzmann equation with three-phonon, four-phonon and isotope scattering but none by spins, and wave-like tunnelling between branches, on forces from r²SCAN", "program": "The DFT code, phono3py 4.13 and FourPhonon 1.3, with our own scripts for the force constants", "known_error": "In our test of r²SCAN near 300 K on 7 crystals with such strongly damped phonons, it was typically a factor of 1.4 from the measured value, and mostly too low. None of those was a metal or a magnet, or held hydrogen."}, "notes": ["The crystal is taken as perfectly ordered, and any mixing of its elements on one kind of site, as in a solid solution, would usually lower the conductivity, and greatly if their masses differ widely.", "The conductivity is a mean over directions, for the perfect lattice as it is at 0 K, whether or not that survives to this temperature.", "The force constants were fitted to the forces in 70 randomly displaced supercells, with Born charges found by perturbation theory with PBEsol+U, on the crystal as relaxed in that, with a U of 6.2 eV on W.", "The forces are those of the antiferromagnetic state that was calculated, at 0 K. Heat that the spins carry is left out, and so is their scattering of phonons. That scattering would lower the lattice's part, above all where the spins are disordered. In our test at 300 K, MnF₂, MnO and MnTe, and NiO and Fe₂O₃ with a U, came out at 0.7 to 1.4 times their measured conductivities, but Cr₂O₃ at 3.4 times.", "The strongest bonds set the cubic forces' share, which says little of a loosely held atom.", "The carriers' medians are weighted by the heat that each mode carries, and that of the free path needn't be the product of the other two. These medians follow whichever modes still carry the heat, so more scattering can raise them.", "Branches are counted from the lowest at each wavevector.", "The phonons' mesh has 75 wavevectors, and a listed mode's share of the heat is that of all its equivalent wavevectors together. The modes nearest Γ also stand for the longer waves that the mesh misses, so their shares, and those of the lowest frequencies, depend on the mesh.", "Tunnelling between branches is in the conductivity, and is left out of the shares of the heat and of the medians.", "An element's sites are numbered in the order in which the structure lists them.", "The heat capacity and the diffusivity too are the vibrations' alone.", "Wavevectors q are in the reciprocal axes of the conventional cell.", "The values leave out spin–orbit coupling.", "The remaining notes are on the crystal's structure and ground state.", "In a wide-gap oxide of Ti, V, Nb, Ta, Mo or W, the gap in r²SCAN is typically 0 to 15% below the measured edge of absorption, by our tests.", "r²SCAN can choose the wrong magnetic order, or give one to a crystal that really has none."], "caution": "Some of these results are doubtful; see the notes after them.", "values": {"conductivity_W_per_m_K": 1.7, "conductivity_by_axis_W_per_m_K": {"a": 2.2, "b": 1.2, "c": 1.9}, "principal_conductivities_W_per_m_K": [1.2, 1.8, 2.2], "isotopically_pure_conductivity_W_per_m_K": 1.8, "conductivity_in_100_nm_grains_W_per_m_K": 1.6, "conductivity_by_axis_within_one_100_nm_grain_W_per_m_K": {"a": 1.9, "b": 1.2, "c": 1.8}, "frequency_below_which_heat_is_carried_in_100_nm_grains_cm-1": {"50%": 51, "90%": 265}, "percent_of_heat_by_the_lowest_three_branches_in_100_nm_grains": 59, "lattice_thermal_diffusivity_mm2_per_s": 0.57, "isochoric_heat_capacity_MJ_per_m3_K": 3.07, "heat_carriers": {"median_free_path_nm": 9.6, "median_speed_km_per_s": 2.3, "median_lifetime_ps": 4.1, "percent_of_heat_capacity_that_carries_half_the_heat": 0.58}, "frequency_below_which_heat_is_carried_cm-1": {"50%": 47, "90%": 228}, "percent_of_heat_by_frequency_cm-1": {"0 to 50": 55, "50 to 100": 25, "100 to 150": 8, "150 to 200": 2, "200 to 250": 2, "250 to 300": 2, "300 to 350": 1, "350 to 400": 1, "over 400": 5}, "percent_of_heat_by_branch": {"1": 25, "2": 25, "3": 15, "4": 4, "5": 1, "6": 1, "7 to 156": 29}, "modes_that_carry_the_most_heat": [{"branch": 3, "at": "q = (1/5, 0, 0)", "equivalent_wavevectors": 2, "frequency_cm-1": 47, "speed_km_per_s": 4.8, "lifetime_ps": 11, "percent_of_heat": 7.7}, {"branch": 2, "at": "q = (0, 0, 1/5)", "equivalent_wavevectors": 2, "frequency_cm-1": 23, "speed_km_per_s": 3.7, "lifetime_ps": 16, "percent_of_heat": 5.1}, {"branch": 1, "at": "q = (1/5, 0, −1/5)", "equivalent_wavevectors": 2, "frequency_cm-1": 24, "speed_km_per_s": 2.3, "lifetime_ps": 26, "percent_of_heat": 4.0}, {"branch": 1, "at": "q = (1/5, 0, 0)", "equivalent_wavevectors": 2, "frequency_cm-1": 27, "speed_km_per_s": 2.9, "lifetime_ps": 15, "percent_of_heat": 3.6}, {"branch": 1, "at": "q = (0, 1/3, 1/5)", "equivalent_wavevectors": 4, "frequency_cm-1": 35, "speed_km_per_s": 2.5, "lifetime_ps": 6.1, "percent_of_heat": 2.4}, {"branch": 2, "at": "q = (0, 1/3, 1/5)", "equivalent_wavevectors": 4, "frequency_cm-1": 41, "speed_km_per_s": 2.9, "lifetime_ps": 4.3, "percent_of_heat": 2.4}, {"branch": 2, "at": "q = (1/5, 1/3, 0)", "equivalent_wavevectors": 4, "frequency_cm-1": 39, "speed_km_per_s": 2.6, "lifetime_ps": 5.5, "percent_of_heat": 2.3}, {"branch": 1, "at": "q = (1/5, 1/3, −1/5)", "equivalent_wavevectors": 4, "frequency_cm-1": 33, "speed_km_per_s": 2.1, "lifetime_ps": 8.6, "percent_of_heat": 2.3}], "heat_capacity_weighted_anharmonic_linewidth_percent_of_frequency": 5.4, "cubic_forces_at_classical_thermal_displacements_percent_of_harmonic": 19, "four_phonon_percent_of_heat_carrying_phonons_scattering": 8, "tunnelling_percent_of_conductivity": 44}, "structure": {"cell": {"a": 7.579, "b": 9.726, "c": 9.19, "beta": 107.8}, "sites": [["Gd", "4e", 0.2107, 0.0474, 0.43], ["Gd", "4e", 0.2723, 0.0574, 0.8429], ["W", "4e", 0.0765, 0.7231, 0.4633], ["W", "4e", 0.4336, 0.7551, 0.7657], ["O", "4e", 0.0037, 0.0933, 0.1806], ["O", "4e", 0.0538, 0.1047, 0.6075], ["O", "4e", 0.0919, 0.2062, 0.931], ["O", "4e", 0.2366, 0.6341, 0.1439], ["O", "4e", 0.2455, 0.6848, 0.8643], ["O", "4e", 0.273, 0.6208, 0.5801], ["O", "4e", 0.3955, 0.2136, 0.3362], ["O", "4e", 0.4433, 0.0927, 0.6553], ["O", "4e", 0.489, 0.1153, 0.0909]], "relaxed_in": "r²SCAN", "starting_structure": "a calculated one from the Materials Project"}, "ground_state": {"method": "r²SCAN", "program": "dft", "energy_above_hull_meV_per_atom": 0, "magnetic_order": "antiferromagnetic", "kind_of_order_is_decided_in_this_method": false}, "notes_on_the_results": {"notes": ["The direction of the lowest principal value lies along b.", "The conductivity would be 5% higher without four-phonon scattering, and unchanged in the relaxation-time approximation.", "Our own correction for the longest sound waves, which phono3py's mesh samples poorly, gives 10% of the conductivity.", "The grains' walls are taken to scatter every phonon. The conductivity in grains includes 0.77 W/(m K) of tunnelling, which was calculated again with the walls' scattering added to the modes' widths. The values by axis within one grain include tunnelling.", "Tunnelling isn't calculated again for the mean values without four-phonon scattering and with one isotope of each element, but is held at 0.77 W/(m K).", "By the fitted force constants, the lowest optical mode at Γ is 48 cm⁻¹, moving the atoms mostly along c, with 46% of its kinetic energy on W (25% on W1 and 21% on W2), 36% on Gd (24% on Gd2 and 12% on Gd1) and 18% on O; and the lowest mode of the waves that double the cell, at q = (0, 1/2, 0), is 30 cm⁻¹, moving the atoms mostly along c, with 43% of its kinetic energy on W (22% on W1 and 21% on W2), 40% on Gd (22% on Gd2 and 18% on Gd1) and 16% on O. Under 40 cm⁻¹ the fit can be off by tens of cm⁻¹, and can hide a weak instability. A mode can be low because its atoms are heavy, so these shares needn't show which atom is held most loosely.", "At 600 K its phonons are strongly damped. Heat then also shifts their frequencies, which is left out, and can change the value by a third or more.", "A separate calculation of its harmonic spectrum, by frozen waves, found no imaginary mode at its own wavevectors.", "The remaining notes are on the crystal's structure and ground state.", "Learned potentials relaxed some other structures of this formula and put them higher, and DFT didn't calculate them, so one may still be lower.", "The magnetic order is undecided, since the lowest states are too close to rank with confidence."]}, "run_times": {"this_property": ["Drawing of randomly displaced supercells: 10 s on 4 vCPUs (AMD EPYC).", "r²SCAN single point, 13 runs (spin-polarised): from 4 s (156 atoms, 2 k-points) to 8 s (260 atoms, 4 k-points) on one H100 GPU, summing to 66 s.", "r²SCAN single point, 48 runs (spin-polarised): from 39 s (208 atoms, 1 k-point) to 13 min (260 atoms, 2 k-points) on 16 vCPUs, summing to 1.8 h.", "r²SCAN single point, 13 runs (spin-polarised): from 97 s (156 atoms, 2 k-points) to 12 min (156 atoms, 4 k-points) on 4 vCPUs, summing to 50 min.", "PBEsol+U single point, 2 runs (52 atoms, spin-polarised): 26 s (20 k-points) and 98 s (72 k-points) on 16 vCPUs (AMD EPYC).", "PBEsol+U relaxation (52 atoms, 20 k-points, spin-polarised, 7 steps): 71 s on 16 vCPUs (AMD EPYC).", "PBEsol+U single point with band energies, 3 runs (52 atoms, 72 k-points, spin-polarised): from 1.8 min (bands at 15 k-points) to 2.8 min (bands at 96 k-points) on 16 vCPUs (AMD EPYC), summing to 6.5 min.", "PBEsol+U DFPT permittivity and Born charges with their ground state (52 atoms, 20 k-points, 72-point k-mesh for the field's response in a reduced basis, spin-polarised): 19 min on 32 vCPUs (AMD EPYC).", "phono3py and FourPhonon, phonon Boltzmann transport with three-phonon scattering and randomly sampled four-phonon processes, after a fit of force constants to given forces (52 atoms, 75 three-phonon q-points): 30 min on 16 vCPUs (AMD EPYC).", "Together these used 53 vCPU-hours and 66 s of an H100."]}}